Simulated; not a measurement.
{"formula": "Y6RhS5", "space_group": "C2/m", "property": "Bader charges", "method": {"name": "r²SCAN, with Bader's analysis of the density", "program": "our DFT code", "known_error": "In our tests on over 100 crystals, our DFT code's and VASP's mean charges of an element differed by 0.01 e in the median, and by about 0.3 e at most, in perchlorates, where our DFT code's match a calculation with all the electrons."}, "notes": ["A Bader charge is not an oxidation state: in a salt it's usually smaller, and in an alloy it also counts how the atoms share the space.", "Our own script averages the atoms' charges, and gives any maximum of the density on a bond between two like atoms of a non-metal or metalloid to those atoms.", "Electrons between the atoms, as in an electride, count as an atom's unless the density has a maximum there."], "values": {"mean_charges_e": {"Y": 1.75, "Rh": -2.35, "S": -1.63}, "mean_basin_volumes_Å3": {"Y": 15.3, "Rh": 32.2, "S": 27.4}}, "structure": {"cell": {"a": 6.842, "b": 11.862, "c": 6.817, "beta": 109.58}, "sites": [["Y", "4i", 0.2453, 0, 0.7532], ["Y", "8j", 0.2446, 0.164, 0.2441], ["Rh", "2a", 0, 0, 0], ["S", "2d", 0, 0.5, 0.5], ["S", "4g", 0, 0.3341, 0], ["S", "4h", 0, 0.1717, 0.5]], "relaxed_in": "r²SCAN", "starting_structure": "a calculated one from the Alexandria database"}, "ground_state": {"method": "r²SCAN", "program": "our DFT code", "energy_above_hull_meV_per_atom": 5, "magnetic_order": "none"}, "run_times": {"this_property": ["Our DFT code, r²SCAN single point with Bader charges (12 atoms, 360 k-points): 23 s on 16 vCPUs (AMD EPYC)."]}}